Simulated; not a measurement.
{"material": "5 layers of MoS₂, stacked as AbA BcB AbA CaC AbA", "series": ["5 layers of MoS₂: the stacking changes"], "method": "Plane-wave PAW DFT in VASP, with static nuclei and a dipole correction, for a free-standing stack. It's relaxed in r²SCAN+rVV10 at 380 eV and 12×12 k-points, and again in each of rev-vdW-DF2, optB86b-vdW and LDA, on that method's own lattice. The lattice is the lone layer's. HSE06-D3(BJ) gives single points on the r²SCAN+rVV10 structures, at 350 eV and 6×6 k-points. Levels are generalised Kohn–Sham ones, on the mesh and the lines of symmetry, or for HSE06 on its mesh and at the main method's edges and valleys. Spin–orbit coupling is left out unless it's named, and starts with spin were tried in r²SCAN+rVV10. Each layer's type of structure is assumed, and it may never have been made in that form. The stacking is chosen, and keeps its threefold symmetry. It needn't be the lowest. The FFT grids are set by hand, so that compared runs share them, and VASP warns wherever one is under its accurate size.", "definitions": "A stacking's letters are its planes' sites from the bottom, with capitals for the anions and a space between layers. Two layers are parallel if the sites run the same way from the first plane of each to its second. The binding energy is against the layers alone on the same lattice, per area of one interface, and a spacing is between the facing planes of atoms. The potential's step is the electrostatic potential in the vacuum above less that below, and so is positive where the dipole points up. An electron's vacuum level is that much higher below than above. The polarisation is the dipole per area, which is ε₀ times the step. The moved electrons are those that cross the middle of a gap as the layers are put together.", "known_errors": ["Against measurements, r²SCAN+rVV10's mean absolute error, as a share of their mean, is 16% for the steps of BN's and four dichalcogenides' parallel stacks of 2 to 6 layers (chiefly Wang et al., arXiv:2108.07659, and Cao et al., arXiv:2407.20303; 14 values, mostly too low; 18% in changes between like cases, with 13 of 16 the right way; mark met); 0.3% for hexagonal layers' lattice constants, against their bulk crystals' (11 values, mostly too high; 2.2% in changes between like cases, with 53 of 53 the right way; mark met); 1.6% for the distances between layers' middles, against their bulk crystals' (13 values, mostly too high; 3.4% in changes between like cases, with 67 of 67 the right way; mark met). The marks are our own, and were set beforehand.", "r²SCAN+rVV10's steps are 10% off measured ones in bilayers and 20% in thicker stacks, for BN and dichalcogenides. It puts MoS₂'s above those of WS₂, MoSe₂ and WSe₂, where the one study of all four puts it lowest.", "The LDA has no long-range dispersion. Its binding energies in an early sample of bilayers differ from r²SCAN+rVV10's by 34% (144 cases, mostly below, and 50% at worst).", "Band edges and gaps weren't checked against measurements. These methods' gaps, HSE06's included, are usually under a free layer's quasiparticle gap."], "layers": [{"layer": "MoS₂", "structure": "trigonal prismatic (H)", "r²SCAN+rVV10": {"own_lattice_constant_A": 3.171, "strain_percent": 0.0, "size_of_its_own_step_V": 0.0}}], "each_layer_against_the_one_below": ["parallel", "parallel", "parallel", "parallel"], "lattice_constant_A": {"r²SCAN+rVV10": 3.171, "rev-vdW-DF2": 3.163, "optB86b-vdW": 3.161, "LDA": 3.12}, "binding_energy_meV_per_A2": {"r²SCAN+rVV10": 22.13, "LDA": 12.59}, "spacings_from_the_bottom_A": {"r²SCAN+rVV10": [3.101, 3.093, 3.093, 3.103], "rev-vdW-DF2": [3.018, 3.017, 3.018, 3.02], "optB86b-vdW": [3.035, 3.034, 3.035, 3.036], "LDA": [2.889, 2.898, 2.9, 2.891]}, "potential's_step_mV": {"r²SCAN+rVV10": 2.0, "rev-vdW-DF2": 0.2, "optB86b-vdW": 0.2, "LDA": -3.2, "HSE06-D3(BJ)": 2.2}, "methods_agree_on_its_sign": "no", "polarisation_pC_per_m": {"r²SCAN+rVV10": 0.018, "rev-vdW-DF2": 0.002, "optB86b-vdW": 0.002, "LDA": -0.028, "HSE06-D3(BJ)": 0.019}, "rise_of_the_mean_potential_at_the_atoms_from_each_layer_to_the_next_mV": {"r²SCAN+rVV10": [-45.6, 55.4, 55.2, -61.7], "rev-vdW-DF2": [-51.1, 61.4, 61.8, -70.1], "rev-vdW-DF2 with spin–orbit coupling": [-51.1, 61.4, 61.7, -70.0], "optB86b-vdW": [-48.8, 58.0, 58.3, -65.6], "LDA": [-66.4, 79.8, 81.1, -95.0], "HSE06": [-42.2, 50.8, 50.7, -56.2]}, "electrons_moved_up_across_each_gap_1e12_per_cm2": {"r²SCAN+rVV10": [1.69, -1.78, -1.79, 1.81]}, "gap_eV": {"r²SCAN+rVV10": 1.062, "rev-vdW-DF2": 0.93, "rev-vdW-DF2 with spin–orbit coupling": 0.901, "optB86b-vdW": 0.963, "LDA": 0.785, "HSE06": 1.475}, "valence_and_conduction_edges_against_the_vacuum_above_eV": {"r²SCAN+rVV10": [-5.504, -4.442], "rev-vdW-DF2": [-5.512, -4.582], "rev-vdW-DF2 with spin–orbit coupling": [-5.509, -4.608], "optB86b-vdW": [-5.485, -4.522], "LDA": [-5.396, -4.612], "HSE06": [-5.743, -4.268]}, "their_places": {"r²SCAN+rVV10": ["Γ, with 10%, 40%, 35%, 13% and 2% on the layers from the bottom", "K, with 0%, 0%, 0%, 100% and 0% on the layers from the bottom"], "rev-vdW-DF2 with spin–orbit coupling": ["Γ, with 10%, 42%, 34%, 12% and 2% on the layers from the bottom", "0.56 of the way from Γ to K, with 4%, 11%, 29%, 42% and 14% on the layers from the bottom"], "HSE06": ["Γ, with 9%, 38%, 36%, 15% and 3% on the layers from the bottom", "K, with 0%, 0%, 0%, 100% and 0% on the layers from the bottom"]}, "r²SCAN+rVV10_structure": {"cell_A": [[2.7463, -1.5856, 0.0], [2.7463, 1.5856, 0.0], [0.0, 0.0, 43.0]], "fractional_positions": {"S": "0.0000 0.0000 0.1747; 0.0000 0.0000 0.2472; 0.3333 0.3333 0.3193; 0.3333 0.3333 0.3918; 0.0000 0.0000 0.4637; 0.0000 0.0000 0.5362; 0.6667 0.6667 0.6082; 0.6667 0.6667 0.6806; 0.0000 0.0000 0.7528; 0.0000 0.0000 0.8253", "Mo": "0.3333 0.3333 0.2110; 0.6667 0.6667 0.3556; 0.3333 0.3333 0.5000; 0.0000 0.0000 0.6444; 0.3333 0.3333 0.7890"}}, "run_times": ["r²SCAN+rVV10 relaxation in VASP, 3 runs (3 atoms): 91 to 119 s each on 8 vCPUs (AMD EPYC).", "r²SCAN+rVV10 relaxation in VASP (15 atoms): 1,084 s on 16 vCPUs (AMD EPYC).", "r²SCAN+rVV10 single point and bands in VASP (15 atoms): 304 s on 32 vCPUs (AMD EPYC).", "rev-vdW-DF2 relaxation in VASP, 3 runs (3 to 15 atoms): 71 to 881 s each on 8 vCPUs (AMD EPYC).", "rev-vdW-DF2 single point and bands in VASP (15 atoms): 351 s on 16 vCPUs (AMD EPYC).", "rev-vdW-DF2 single point and bands with spin–orbit coupling in VASP (15 atoms): 1,198 s on 32 vCPUs (AMD EPYC).", "optB86b-vdW relaxation in VASP, 3 runs (3 to 15 atoms): 59 to 543 s each on 8 vCPUs (AMD EPYC).", "optB86b-vdW single point and bands in VASP (15 atoms): 250 s on 16 vCPUs (AMD EPYC).", "LDA relaxation in VASP, 3 runs (3 to 15 atoms): 29 to 671 s each on 8 vCPUs (AMD EPYC).", "LDA single point and bands in VASP (15 atoms): 232 s on 16 vCPUs (Intel Xeon).", "r²SCAN+rVV10 single points with spin in VASP (15 atoms): 1,237 s on 16 vCPUs (AMD EPYC).", "r²SCAN+rVV10 single points of the layers, together and alone, in VASP (15 atoms): 504 s on 16 vCPUs (AMD EPYC).", "HSE06-D3(BJ) single point in VASP (15 atoms): 1,092 s on 32 vCPUs (AMD EPYC)."]}